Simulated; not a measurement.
{"formula": "Sc5In4", "space_group": "P6_3/mcm", "property": "Bader charges", "method": {"name": "r²SCAN, with Bader's analysis of the density", "program": "our DFT code", "known_error": "In our tests on over 100 crystals, our DFT code's and VASP's mean charges of an element differed by 0.01 e in the median, and by about 0.3 e at most, in perchlorates, where our DFT code's match a calculation with all the electrons."}, "notes": ["Sites are numbered by element in the order of the structure's list, and are given only where an element's atoms differ by 0.05 e or more.", "A Bader charge is not an oxidation state: in a salt it's usually smaller, and in an alloy it also counts how the atoms share the space.", "Our own script averages the atoms' charges, and gives any maximum of the density on a bond between two like atoms of a non-metal or metalloid to those atoms.", "Electrons between the atoms, as in an electride, count as an atom's unless the density has a maximum there."], "caution": "The crystal's structure or ground state is in some doubt; see the notes after the results.", "structure": {"cell": {"a": 8.749, "c": 6.251}, "sites": [["Sc", "4d", "1/3", "2/3", 0], ["Sc", "6g", 0.2919, 0, 0.25], ["In", "2b", 0, 0, 0], ["In", "6g", 0.6274, 0, 0.25]], "relaxed_in": "r²SCAN", "starting_structure": "a calculated one from the Alexandria database"}, "values": {"mean_charges_e": {"Sc": 1.35, "In": -1.68}, "charges_of_unlike_sites_e": {"In1": -0.9, "In2": -1.94}, "mean_basin_volumes_Å3": {"Sc": 13.8, "In": 34.6}}, "ground_state": {"method": "r²SCAN", "program": "our DFT code", "energy_above_hull_meV_per_atom": 31, "magnetic_order": "ferromagnetic", "kind_of_order_is_decided_in_this_method": false}, "notes_on_the_results": {"notes": ["The remaining notes are on the crystal's structure and ground state.", "The magnetic order is undecided, since the lowest states are too close to rank with confidence. DFT often gives a metal weak moments that the real one lacks, so this one's may not be real."]}, "run_times": {"this_property": ["Our DFT code, r²SCAN single point with Bader charges (18 atoms, 288 k-points, spin-polarised): 47 s on 16 vCPUs (AMD EPYC)."]}}